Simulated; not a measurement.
{"material": "VPt on Ge(111)", "family": "metallic compounds on silicon and germanium", "design": {"semiconductor": "Ge", "face": "(111)", "contact": "VPt"}, "name": "VPt on Ge(111)", "semiconductor": "Ge", "semiconductor_face": "(111)", "contact": "VPt", "contact_structure": "relaxed from COD 1538690", "contact_space_group": "P4/mmm", "spin": "none, so any magnetic order is left out", "terminating_element": null, "segregated_element": null, "method": "Periodic cells of alternating semiconductor and contact, each with two interfaces and its own orientation of the contact, which takes the strain. The learned potential PET-MAD chose each cell's endings and arrangement. Our DFT code then relaxed all but the semiconductor's middle in r²SCAN (PAW, 480 eV). A barrier joins r²SCAN's Fermi level to the bulk's HSE06 band edges through the electrostatic potential in that middle, with spin–orbit coupling in the valence edge. It and the interface energy are means of the cell's two interfaces. The interface energy is against the bulk semiconductor and the strained contact, whose strain energy is the learned potential's, at the chemical potentials given, which are in the middle of any range that is left free, and against the pure element for any added atoms. That with no reservoir has each cell at the potentials that favour it least, of those that the two crystals allow. A relaxation has settled once its forces are under 0.12 eV/Å and the next step promises under 0.03 eV, or once they are under 0.35 eV/Å and two steps have gained under 0.03 eV.", "check_against_measurements": {"summary": "This method failed its comparison with measurements on such contacts. Against published barriers of 12 compound contacts on Si and Ge, half of them sputtered nitrides and most with one reading, it was 0.30 eV off (root mean square). The difference between two contacts was 0.36 eV off, which is worse than the 0.26 eV of predicting none, and had the right sign in only 7 of 18 pairs that differ by 0.2 eV or more. Three of the nitrides, including the worst miss, had an amorphous layer at the interface, which the calculation lacks, but it fails without them too. SiGe and interface energies are unchecked. So these values are this method's, and aren't known to be a real contact's.", "properties": {}}, "known_limit": "In the comparison with measurements, six of the seven contacts on Ge whose electron barriers were calculated under 0.35 eV measure 0.49 to 0.60 eV. So a low calculated electron barrier on Ge, or a high one for holes, is probably not a real contact's.", "notes": ["every interface is clean and at 0 K; the search lets the outer 3 to 4 Å of each crystal mix, which for a reactive metal can take up most or all of the contact, as that may be only 11 Å thick", "the search is short and can miss the lowest arrangement, and the barriers have no image lowering or band bending", "the k-mesh is shifted to leave out the zone's centre, so states at a band's very edge aren't sampled; a negative barrier means that the Fermi level lies in the band, and its size is rough", "VASP supplied the band edges' small steps from the k-mesh to the true extrema, and the spin–orbit shift"], "caution": "Some of these results are doubtful; see the notes after them.", "electron_barrier_eV": 0.61, "hole_barrier_eV": 0.04, "hse06_band_gap_eV": 0.65, "interface_energy_J_per_m2": 0.72, "interface_energy_with_no_reservoir_J_per_m2": 1.25, "values_are": "means over the cells", "cells_without_a_result": 0, "barrier_standard_error_eV": 0.07, "barrier_standard_error_is": "from the 0.14 eV by which such a contact's cells usually scatter", "chemical_potentials_against_the_elements_eV": {"Ge": 0.0, "V": -0.62, "Pt": -0.62}, "cells": [{"contact_face": "(001)", "contact_strains_percent": [3.6, -0.4], "area_angstrom2": 111.6, "formula": "Ge114Pt60V45", "electron_barrier_eV": 0.51, "hole_barrier_eV": 0.14, "interface_energy_J_per_m2": 0.57, "k_mesh": [4, 2, 1], "largest_force_eV_per_angstrom": 0.113, "relaxation_settled": true, "thickest_mixed_layer_angstrom": 0.0, "contact_atoms": 105, "contact_atoms_over_3.6_angstrom_from_the_semiconductors": 71, "structure_from_the_learned_potential": {"lattice_angstrom": [[8.027, 0.0, 0.0], [0.0, 13.902, 0.0], [0.65, -6.434, 37.102]], "species": ["V", "V", "V", "V", "V", "V", "V", "V", "V", "V", "V", "V", "V", "V", "V", "Pt", "Pt", "Pt", "Pt", "Pt", "Pt", "Pt", "Pt", "Pt", "Pt", "Pt", "Pt", "Pt", "Pt", "Pt", "Ge", "Ge", "Ge", "Ge", "Ge", "Ge", "Ge", "Ge", "Ge", "Ge", "Ge", "Ge", "Ge", "Ge", "Ge", "Ge", "Ge", "Ge", "Ge", "Ge", "Ge", "Ge", "Ge", "Ge", "Ge", "Ge", "Ge", "Ge", "Ge", "Ge", "Ge", "Ge", "Ge", "Ge", "Ge", "Ge", "Ge", "Ge", "Ge", "Ge", "Ge", "Ge", "Ge", "Ge", "Ge", "Ge", "Ge", "Ge", "Ge", "Ge", "Ge", "Ge", "Ge", "Ge", "Ge", "Ge", "Ge", "Ge", "Ge", "Ge", "Ge", "Ge", "Ge", "Ge", "Ge", "Ge", "Ge", "Ge", "Ge", "Ge", "Ge", "Ge", "Ge", "Ge", "Ge", "Ge", "Ge", "Ge", "Ge", "Ge", "Ge", "Ge", "Ge", "Ge", "Ge", "Ge", "Ge", "Ge", "Ge", "Ge", "Ge", "Ge", "Ge", "Ge", "Ge", "Ge", "Ge", "Ge", "Ge", "Ge", "Ge", "Ge", "Ge", "Ge", "Ge", "Ge", "Ge", "Ge", "Ge", "Ge", "Ge", "Ge", "Ge", "Ge", "Pt", "Pt", "Pt", "Pt", "Pt", "Pt", "Pt", "Pt", "Pt", "Pt", "Pt", "Pt", "Pt", "Pt", "Pt", "V", "V", "V", "V", "V", "V", "V", "V", "V", "V", "V", "V", "V", "V", "V", "Pt", "Pt", "Pt", "Pt", "Pt", "Pt", "Pt", "Pt", "Pt", "Pt", "Pt", "Pt", "Pt", "Pt", "Pt", "V", "V", "V", "V", "V", "V", "V", "V", "V", "V", "V", "V", "V", "V", "V", "Pt", "Pt", "Pt", "Pt", "Pt", "Pt", "Pt", "Pt", "Pt", "Pt", "Pt", "Pt", "Pt", "Pt", "Pt"], "cartesian_positions_angstrom": [[2.321, 5.245, -14.798], [2.358, 2.502, -14.762], [5.077, 5.334, -14.773], [7.684, 5.394, -14.775], [5.025, 2.45, -14.718], [7.696, 8.072, -14.753], [2.377, 8.215, -14.73], [5.046, 8.167, -14.738], [7.681, 2.457, -14.687], [2.389, 10.873, -14.687], [7.684, 13.676, -14.664], [7.707, 10.932, -14.668], [2.358, 13.64, -14.652], [5.016, 10.898, -14.661], [5.046, 13.656, -14.642], [3.653, 6.672, -13.067], [1.021, 3.954, -12.921], [6.368, 3.96, -12.962], [3.692, 3.953, -12.894], [1.028, 6.704, -12.929], [6.416, 9.486, -12.889], [3.652, 1.156, -12.815], [1.049, 9.466, -12.82], [1.008, 1.193, -12.756], [1.018, 12.271, -12.738], [3.679, 12.25, -12.711], [6.377, 12.274, -12.663], [6.331, 6.722, -12.698], [6.337, 1.19, -12.579], [3.735, 9.419, -12.541], [7.731, 5.186, -11.183], [2.273, 2.719, -11.141], [5.214, 2.92, -11.064], [7.838, 8.111, -11.109], [7.868, 13.714, -11.072], [2.209, 10.826, -11.086], [4.577, 7.542, -11.035], [4.766, 13.729, -11.01], [5.354, 10.677, -11.005], [2.006, 3.413, -8.73], [8.014, 4.65, -7.906], [5.961, 3.439, -8.697], [0.0, 7.04, -8.768], [4.047, 6.975, -8.652], [0.012, 13.889, -8.608], [2.002, 10.48, -8.634], [4.115, 13.884, -8.604], [5.943, 10.424, -8.594], [3.986, 4.619, -7.828], [2.052, 1.137, -7.808], [2.019, 8.136, -7.831], [7.988, 11.579, -7.802], [6.031, 8.103, -7.762], [6.063, 1.175, -7.748], [3.991, 11.6, -7.736], [6.02, 8.11, -5.325], [2.007, 8.11, -5.325], [8.027, 11.585, -5.325], [6.02, 1.158, -5.325], [4.013, 11.585, -5.325], [2.007, 1.158, -5.325], [8.027, 4.634, -5.325], [4.013, 4.634, -5.325], [0.0, 9.268, -4.506], [4.013, 9.268, -4.506], [2.007, 12.744, -4.506], [0.0, 2.317, -4.506], [6.02, 12.744, -4.506], [4.013, 2.317, -4.506], [2.007, 5.793, -4.506], [6.02, 5.793, -4.506], [8.027, 9.268, -2.048], [4.013, 9.268, -2.048], [2.007, 12.744, -2.048], [8.027, 2.317, -2.048], [6.02, 12.744, -2.048], [4.013, 2.317, -2.048], [2.007, 5.793, -2.048], [6.02, 5.793, -2.048], [2.007, 10.427, -1.229], [6.02, 10.427, -1.229], [4.013, 13.902, -1.229], [2.007, 3.476, -1.229], [0.0, 13.902, -1.229], [6.02, 3.476, -1.229], [4.013, 6.951, -1.229], [0.0, 6.951, -1.229], [2.007, 10.427, 1.229], [6.02, 10.427, 1.229], [4.013, 13.902, 1.229], [2.007, 3.476, 1.229], [8.027, 13.902, 1.229], [6.02, 3.476, 1.229], [4.013, 6.951, 1.229], [8.027, 6.951, 1.229], [4.013, 11.585, 2.048], [0.0, 11.585, 2.048], [6.02, 1.158, 2.048], [4.013, 4.634, 2.048], [2.007, 1.158, 2.048], [0.0, 4.634, 2.048], [6.02, 8.11, 2.048], [2.007, 8.11, 2.048], [4.013, 11.585, 4.506], [8.027, 11.585, 4.506], [6.02, 1.158, 4.506], [4.013, 4.634, 4.506], [2.007, 1.158, 4.506], [8.027, 4.634, 4.506], [6.02, 8.11, 4.506], [2.007, 8.11, 4.506], [6.02, 12.744, 5.325], [2.007, 12.744, 5.325], [0.0, 2.317, 5.325], [6.02, 5.793, 5.325], [4.013, 2.317, 5.325], [2.007, 5.793, 5.325], [0.0, 9.268, 5.325], [4.013, 9.268, 5.325], [4.039, 9.256, 7.735], [1.996, 12.752, 7.762], [1.962, 5.774, 7.75], [0.045, 9.278, 7.801], [6.008, 12.72, 7.826], [5.978, 5.822, 7.807], [4.044, 2.338, 7.828], [2.09, 10.432, 8.597], [3.911, 6.972, 8.599], [6.029, 10.376, 8.627], [8.017, 6.971, 8.612], [3.981, 13.883, 8.648], [-0.002, 13.817, 8.758], [2.069, 3.511, 8.708], [0.011, 2.309, 7.91], [6.02, 3.547, 8.734], [3.274, 7.15, 11.007], [2.688, 10.199, 11.007], [3.46, 13.342, 11.036], [5.832, 10.067, 11.082], [0.167, 7.176, 11.072], [0.186, 12.795, 11.111], [2.821, 4.062, 11.07], [5.765, 4.269, 11.143], [0.312, 1.815, 11.185], [4.298, 11.473, 12.54], [1.699, 5.802, 12.571], [1.704, 0.27, 12.7], [1.654, 8.618, 12.672], [4.352, 8.646, 12.696], [7.014, 8.62, 12.734], [7.027, 5.798, 12.759], [6.986, 11.429, 12.817], [4.385, 5.836, 12.82], [1.616, 11.408, 12.873], [7.008, 0.29, 12.936], [4.342, 3.041, 12.894], [1.666, 3.032, 12.973], [7.015, 3.037, 12.928], [4.384, 0.321, 13.064], [2.99, 7.242, 14.639], [3.018, 10.0, 14.654], [5.676, 7.261, 14.651], [0.328, 9.966, 14.666], [0.352, 7.217, 14.663], [5.645, 10.017, 14.681], [0.357, 4.542, 14.687], [2.991, 12.722, 14.731], [5.66, 12.68, 14.729], [0.344, 12.818, 14.75], [3.013, 4.546, 14.719], [0.353, 1.598, 14.779], [2.961, 1.658, 14.776], [5.678, 4.488, 14.764], [5.713, 1.746, 14.801], [7.017, 8.617, 16.596], [7.023, 5.865, 16.619], [7.029, 3.089, 16.656], [7.014, 0.269, 16.655], [7.017, 11.38, 16.632], [4.34, 8.616, 16.598], [4.345, 5.865, 16.625], [4.343, 3.084, 16.649], [4.343, 0.272, 16.655], [4.338, 11.38, 16.641], [1.666, 8.618, 16.599], [1.671, 5.864, 16.625], [1.671, 3.085, 16.646], [1.671, 0.269, 16.677], [1.663, 11.38, 16.632], [5.682, 7.232, 18.546], [5.684, 4.502, 18.554], [5.679, 1.702, 18.544], [5.676, 12.757, 18.547], [5.679, 9.962, 18.541], [3.002, 7.234, 18.553], [3.006, 4.502, 18.558], [3.008, 1.701, 18.553], [3.006, 12.756, 18.556], [3.0, 9.963, 18.546], [0.329, 7.233, 18.55], [0.334, 4.508, 18.558], [0.334, 1.699, 18.548], [0.326, 12.759, 18.551], [0.324, 9.957, 18.542], [7.015, 8.602, 20.479], [7.019, 5.848, 20.504], [7.023, 3.085, 20.467], [7.016, 0.292, 20.423], [7.016, 11.38, 20.459], [4.341, 8.601, 20.479], [4.346, 5.85, 20.503], [4.349, 3.084, 20.457], [4.343, 0.289, 20.448], [4.344, 11.381, 20.454], [1.663, 8.602, 20.484], [1.669, 5.849, 20.505], [1.669, 3.085, 20.468], [1.672, 0.292, 20.445], [1.658, 11.377, 20.448]]}, "structure_relaxed_in_r2scan": {"lattice_angstrom": [[8.027, 0.0, 0.0], [0.0, 13.902, 0.0], [0.673, -6.38, 37.098]], "species": ["V", "V", "V", "V", "V", "V", "V", "V", "V", "V", "V", "V", "V", "V", "V", "Pt", "Pt", "Pt", "Pt", "Pt", "Pt", "Pt", "Pt", "Pt", "Pt", "Pt", "Pt", "Pt", "Pt", "Pt", "Ge", "Ge", "Ge", "Ge", "Ge", "Ge", "Ge", "Ge", "Ge", "Ge", "Ge", "Ge", "Ge", "Ge", "Ge", "Ge", "Ge", "Ge", "Ge", "Ge", "Ge", "Ge", "Ge", "Ge", "Ge", "Ge", "Ge", "Ge", "Ge", "Ge", "Ge", "Ge", "Ge", "Ge", "Ge", "Ge", "Ge", "Ge", "Ge", "Ge", "Ge", "Ge", "Ge", "Ge", "Ge", "Ge", "Ge", "Ge", "Ge", "Ge", "Ge", "Ge", "Ge", "Ge", "Ge", "Ge", "Ge", "Ge", "Ge", "Ge", "Ge", "Ge", "Ge", "Ge", "Ge", "Ge", "Ge", "Ge", "Ge", "Ge", "Ge", "Ge", "Ge", "Ge", "Ge", "Ge", "Ge", "Ge", "Ge", "Ge", "Ge", "Ge", "Ge", "Ge", "Ge", "Ge", "Ge", "Ge", "Ge", "Ge", "Ge", "Ge", "Ge", "Ge", "Ge", "Ge", "Ge", "Ge", "Ge", "Ge", "Ge", "Ge", "Ge", "Ge", "Ge", "Ge", "Ge", "Ge", "Ge", "Ge", "Ge", "Ge", "Ge", "Ge", "Pt", "Pt", "Pt", "Pt", "Pt", "Pt", "Pt", "Pt", "Pt", "Pt", "Pt", "Pt", "Pt", "Pt", "Pt", "V", "V", "V", "V", "V", "V", "V", "V", "V", "V", "V", "V", "V", "V", "V", "Pt", "Pt", "Pt", "Pt", "Pt", "Pt", "Pt", "Pt", "Pt", "Pt", "Pt", "Pt", "Pt", "Pt", "Pt", "V", "V", "V", "V", "V", "V", "V", "V", "V", "V", "V", "V", "V", "V", "V", "Pt", "Pt", "Pt", "Pt", "Pt", "Pt", "Pt", "Pt", "Pt", "Pt", "Pt", "Pt", "Pt", "Pt", "Pt"], "cartesian_positions_angstrom": [[2.354, 5.209, -14.739], [2.362, 2.494, -14.778], [5.024, 5.268, -14.722], [7.669, 5.343, -14.75], [4.995, 2.456, -14.746], [7.688, 8.014, -14.74], [2.363, 8.143, -14.713], [5.027, 8.103, -14.73], [7.68, 2.442, -14.687], [2.368, 10.83, -14.693], [7.67, 13.646, -14.664], [7.728, 10.908, -14.665], [2.312, 13.605, -14.678], [4.999, 10.864, -14.683], [5.038, 13.622, -14.677], [3.646, 6.665, -13.083], [1.02, 3.898, -12.944], [6.367, 3.903, -13.004], [3.7, 3.86, -12.854], [1.005, 6.663, -12.952], [6.41, 9.456, -12.987], [3.636, 1.106, -12.939], [1.052, 9.423, -12.855], [0.988, 1.153, -12.823], [1.0, 12.229, -12.789], [3.664, 12.221, -12.85], [6.336, 12.242, -12.683], [6.317, 6.714, -12.714], [6.294, 1.124, -12.571], [3.767, 9.452, -12.453], [7.754, 5.145, -11.195], [2.242, 2.697, -11.121], [5.312, 2.947, -11.024], [7.888, 8.011, -11.102], [7.868, 13.688, -11.093], [2.179, 10.803, -11.082], [4.491, 7.455, -11.01], [4.623, 13.713, -11.042], [5.523, 10.562, -10.978], [2.01, 3.434, -8.711], [8.029, 4.674, -7.887], [5.973, 3.48, -8.648], [0.005, 7.054, -8.72], [4.046, 6.996, -8.602], [0.004, 13.906, -8.623], [2.01, 10.502, -8.626], [4.113, 13.91, -8.598], [5.967, 10.434, -8.548], [3.982, 4.641, -7.819], [2.04, 1.15, -7.809], [2.019, 8.164, -7.815], [8.005, 11.605, -7.794], [6.04, 8.116, -7.747], [6.065, 1.197, -7.752], [4.001, 11.623, -7.741], [6.02, 8.11, -5.325], [2.007, 8.11, -5.325], [8.027, 11.585, -5.325], [6.02, 1.158, -5.325], [4.013, 11.585, -5.325], [2.007, 1.158, -5.325], [8.027, 4.634, -5.325], [4.013, 4.634, -5.325], [0.0, 9.268, -4.506], [4.013, 9.268, -4.506], [2.007, 12.744, -4.506], [0.0, 2.317, -4.506], [6.02, 12.744, -4.506], [4.013, 2.317, -4.506], [2.007, 5.793, -4.506], [6.02, 5.793, -4.506], [8.027, 9.268, -2.048], [4.013, 9.268, -2.048], [2.007, 12.744, -2.048], [8.027, 2.317, -2.048], [6.02, 12.744, -2.048], [4.013, 2.317, -2.048], [2.007, 5.793, -2.048], [6.02, 5.793, -2.048], [2.007, 10.427, -1.229], [6.02, 10.427, -1.229], [4.013, 13.902, -1.229], [2.007, 3.476, -1.229], [0.0, 13.902, -1.229], [6.02, 3.476, -1.229], [4.013, 6.951, -1.229], [0.0, 6.951, -1.229], [2.007, 10.427, 1.229], [6.02, 10.427, 1.229], [4.013, 13.902, 1.229], [2.007, 3.476, 1.229], [8.027, 13.902, 1.229], [6.02, 3.476, 1.229], [4.013, 6.951, 1.229], [8.027, 6.951, 1.229], [4.013, 11.585, 2.048], [0.0, 11.585, 2.048], [6.02, 1.158, 2.048], [4.013, 4.634, 2.048], [2.007, 1.158, 2.048], [0.0, 4.634, 2.048], [6.02, 8.11, 2.048], [2.007, 8.11, 2.048], [4.013, 11.585, 4.506], [8.027, 11.585, 4.506], [6.02, 1.158, 4.506], [4.013, 4.634, 4.506], [2.007, 1.158, 4.506], [8.027, 4.634, 4.506], [6.02, 8.11, 4.506], [2.007, 8.11, 4.506], [6.02, 12.744, 5.325], [2.007, 12.744, 5.325], [0.0, 2.317, 5.325], [6.02, 5.793, 5.325], [4.013, 2.317, 5.325], [2.007, 5.793, 5.325], [0.0, 9.268, 5.325], [4.013, 9.268, 5.325], [4.032, 9.234, 7.74], [1.994, 12.74, 7.746], [1.966, 5.758, 7.752], [0.029, 9.254, 7.794], [6.012, 12.694, 7.815], [5.994, 5.802, 7.808], [4.049, 2.317, 7.818], [2.068, 10.423, 8.55], [3.922, 6.946, 8.593], [6.022, 10.356, 8.623], [8.028, 6.953, 8.622], [3.986, 13.864, 8.6], [0.001, 13.802, 8.717], [2.058, 3.476, 8.649], [0.004, 2.28, 7.888], [6.023, 3.52, 8.712], [3.416, 7.147, 11.036], [2.52, 10.292, 10.982], [3.542, 13.41, 11.007], [5.856, 10.066, 11.08], [0.168, 7.181, 11.091], [0.148, 12.858, 11.099], [2.723, 4.016, 11.022], [5.793, 4.267, 11.119], [0.282, 1.825, 11.192], [4.269, 11.419, 12.455], [1.743, 5.843, 12.562], [1.718, 0.254, 12.71], [1.695, 8.628, 12.7], [4.368, 8.649, 12.841], [7.034, 8.639, 12.786], [7.048, 5.813, 12.821], [6.984, 11.446, 12.852], [4.399, 5.861, 12.939], [1.626, 11.414, 12.981], [7.03, 0.304, 12.947], [4.335, 3.106, 12.852], [1.668, 3.064, 13.004], [7.016, 3.069, 12.943], [4.39, 0.301, 13.078], [2.997, 7.247, 14.675], [3.036, 10.007, 14.681], [5.723, 7.266, 14.675], [0.307, 9.964, 14.664], [0.364, 7.222, 14.664], [5.666, 10.038, 14.69], [0.355, 4.525, 14.686], [3.009, 12.766, 14.728], [5.672, 12.726, 14.71], [0.347, 12.854, 14.738], [3.04, 4.51, 14.743], [0.366, 1.621, 14.747], [3.011, 1.696, 14.719], [5.674, 4.472, 14.776], [5.682, 1.756, 14.737], [7.03, 8.628, 16.635], [7.037, 5.866, 16.64], [7.038, 3.088, 16.649], [7.026, 0.291, 16.636], [7.027, 11.399, 16.622], [4.352, 8.627, 16.62], [4.358, 5.869, 16.65], [4.355, 3.085, 16.655], [4.356, 0.289, 16.651], [4.348, 11.402, 16.623], [1.677, 8.632, 16.614], [1.682, 5.859, 16.63], [1.677, 3.082, 16.66], [1.68, 0.289, 16.64], [1.672, 11.4, 16.633], [5.695, 7.238, 18.548], [5.702, 4.461, 18.557], [5.693, 1.687, 18.552], [5.691, 12.805, 18.542], [5.695, 10.024, 18.533], [3.012, 7.247, 18.547], [3.013, 4.463, 18.562], [3.017, 1.685, 18.554], [3.016, 12.803, 18.543], [3.006, 10.026, 18.538], [0.34, 7.243, 18.548], [0.346, 4.468, 18.559], [0.344, 1.676, 18.554], [0.337, 12.814, 18.541], [0.335, 10.019, 18.535], [7.026, 8.629, 20.464], [7.031, 5.856, 20.482], [7.036, 3.088, 20.463], [7.028, 0.296, 20.456], [7.031, 11.406, 20.434], [4.35, 8.619, 20.444], [4.355, 5.861, 20.474], [4.36, 3.087, 20.474], [4.351, 0.296, 20.445], [4.353, 11.402, 20.438], [1.671, 8.622, 20.454], [1.677, 5.86, 20.459], [1.681, 3.089, 20.474], [1.682, 0.294, 20.46], [1.67, 11.399, 20.444]]}}, {"contact_face": "(111)", "contact_strains_percent": [2.1, -3.0], "area_angstrom2": 97.6, "formula": "Ge100Pt49V42", "electron_barrier_eV": 0.63, "hole_barrier_eV": 0.03, "interface_energy_J_per_m2": 0.8, "rough_electron_barriers_at_the_semiconductors_upper_and_lower_faces_from_the_field_in_its_middle_eV": [0.57, 0.68], "k_mesh": [4, 2, 1], "largest_force_eV_per_angstrom": 0.103, "relaxation_settled": true, "thickest_mixed_layer_angstrom": 0.3, "contact_atoms": 91, "contact_atoms_over_3.6_angstrom_from_the_semiconductors": 52, "structure_from_the_learned_potential": {"lattice_angstrom": [[0.0, 6.951, 0.0], [-14.047, -3.476, 0.0], [-0.874, 1.621, 36.61]], "species": ["V", "V", "V", "V", "V", "V", "Pt", "Pt", "Pt", "Pt", "Pt", "Pt", "V", "V", "V", "V", "V", "V", "Pt", "Pt", "Pt", "Pt", "Pt", "Pt", "Ge", "Ge", "Ge", "Ge", "Ge", "Ge", "Ge", "Ge", "Ge", "Ge", "Ge", "Ge", "Ge", "Ge", "Ge", "Ge", "Ge", "Ge", "Ge", "Ge", "Ge", "Ge", "Ge", "Ge", "Ge", "Ge", "Ge", "Ge", "Ge", "Ge", "Ge", "Ge", "Ge", "Ge", "Ge", "Ge", "Ge", "Ge", "Ge", "Ge", "Ge", "Ge", "Ge", "Ge", "Ge", "Ge", "Ge", "Ge", "Ge", "Ge", "Ge", "Ge", "Ge", "Ge", "Ge", "Ge", "Ge", "Ge", "Ge", "Ge", "Ge", "Ge", "Ge", "Ge", "Ge", "Ge", "Ge", "Ge", "Ge", "Ge", "Ge", "Ge", "Ge", "Ge", "Ge", "Ge", "Ge", "Ge", "Ge", "Ge", "Ge", "Ge", "Ge", "Ge", "Ge", "Ge", "Ge", "Ge", "Ge", "Ge", "Ge", "Ge", "Ge", "Ge", "Ge", "Ge", "Ge", "Ge", "Ge", "Pt", "Ge", "Pt", "Pt", "Pt", "Pt", "Pt", "Pt", "V", "V", "V", "V", "V", "V", "Pt", "Pt", "Pt", "Pt", "Pt", "Pt", "V", "V", "V", "V", "V", "V", "Pt", "Pt", "Pt", "Pt", "Pt", "Pt", "V", "V", "V", "V", "V", "V", "Pt", "Pt", "Pt", "Pt", "Pt", "Pt", "V", "V", "V", "V", "V", "V", "Pt", "Pt", "Pt", "Pt", "Pt", "Pt", "V", "V", "V", "V", "V", "V", "Pt", "Pt", "Pt", "Pt", "Pt", "Pt"], "cartesian_positions_angstrom": [[-4.011, 2.144, -14.857], [-6.448, -0.846, -14.807], [-11.074, 0.3, -14.826], [-8.728, 3.195, -14.812], [-13.442, -2.58, -14.745], [-1.754, 4.966, -14.648], [-8.541, 0.734, -13.99], [-13.194, 1.937, -13.976], [-3.993, -0.258, -13.953], [-10.842, -2.19, -13.994], [-6.195, 3.648, -13.927], [-1.518, 2.471, -13.858], [-12.735, -0.64, -13.199], [-10.562, 2.177, -13.144], [-8.259, -1.847, -13.093], [-6.057, 1.113, -13.058], [-1.504, -0.203, -12.949], [-3.351, 4.41, -12.813], [-3.713, 1.832, -12.208], [-5.805, -1.316, -12.167], [-8.092, 2.65, -12.172], [-10.213, -0.34, -12.155], [-0.614, 4.349, -12.038], [-12.4, 3.732, -12.053], [-0.427, 1.808, -11.661], [-5.741, 3.251, -11.268], [-7.821, 0.134, -11.254], [-10.017, 4.117, -11.244], [-12.131, 1.051, -11.224], [-3.656, -0.467, -11.172], [-2.389, 3.325, -10.706], [-0.29, 6.391, -10.706], [-12.027, 0.153, -8.787], [-10.005, 3.579, -8.76], [-7.994, 0.032, -8.738], [-5.991, 3.416, -8.734], [-3.986, -0.094, -8.697], [-14.054, 3.454, -8.378], [-2.046, 3.435, -8.346], [-7.985, 4.656, -7.865], [-10.002, 1.233, -7.864], [-11.992, -2.214, -7.853], [-5.988, 1.123, -7.838], [-4.081, 4.604, -7.744], [-2.068, 1.089, -7.726], [-14.011, 1.117, -7.717], [-8.027, 4.634, -5.325], [-4.013, 4.634, -5.325], [-6.02, 1.158, -5.325], [0.0, 4.634, -5.325], [-2.007, 1.158, -5.325], [-10.033, 1.158, -5.325], [-12.04, -2.317, -5.325], [-6.02, -1.158, -4.506], [-2.007, 5.793, -4.506], [-4.013, 2.317, -4.506], [-12.04, 2.317, -4.506], [0.0, 2.317, -4.506], [-8.027, 2.317, -4.506], [-10.033, -1.158, -4.506], [-6.02, -1.158, -2.048], [-2.007, 5.793, -2.048], [-4.013, 2.317, -2.048], [-12.04, 2.317, -2.048], [0.0, 2.317, -2.048], [-8.027, 2.317, -2.048], [-10.033, -1.158, -2.048], [-4.013, 0.0, -1.229], [0.0, 6.951, -1.229], [-2.007, 3.476, -1.229], [-10.033, 3.476, -1.229], [-12.04, 0.0, -1.229], [-6.02, 3.476, -1.229], [-8.027, 0.0, -1.229], [-4.013, 0.0, 1.229], [0.0, 6.951, 1.229], [-2.007, 3.476, 1.229], [-10.033, 3.476, 1.229], [-12.04, 0.0, 1.229], [-6.02, 3.476, 1.229], [-8.027, 0.0, 1.229], [-2.007, 1.158, 2.048], [-12.04, -2.317, 2.048], [0.0, 4.634, 2.048], [-8.027, 4.634, 2.048], [-10.033, 1.158, 2.048], [-4.013, 4.634, 2.048], [-6.02, 1.158, 2.048], [-2.007, 1.158, 4.506], [-12.04, -2.317, 4.506], [0.0, 4.634, 4.506], [-8.027, 4.634, 4.506], [-10.033, 1.158, 4.506], [-4.013, 4.634, 4.506], [-6.02, 1.158, 4.506], [0.0, 2.317, 5.325], [-10.033, -1.158, 5.325], [-12.04, 2.317, 5.325], [-6.02, -1.158, 5.325], [-8.027, 2.317, 5.325], [-2.007, 5.793, 5.325], [-4.013, 2.317, 5.325], [-4.0, 2.376, 7.741], [-1.982, 5.828, 7.751], [-13.978, -1.162, 7.74], [-6.087, -1.091, 7.749], [-12.041, 2.282, 7.838], [-8.101, 2.252, 7.89], [-10.091, -1.212, 7.89], [-4.01, 0.054, 8.449], [-1.94, 3.48, 8.452], [-6.041, 3.531, 8.471], [-14.049, -3.447, 8.608], [-12.091, -0.005, 8.793], [-8.089, -0.11, 8.818], [-10.087, 3.412, 8.83], [-5.759, 4.18, 10.802], [-1.601, 3.322, 10.837], [-3.73, 0.2, 10.847], [-13.99, -3.414, 11.09], [-8.192, -0.818, 11.319], [-12.412, -0.016, 11.37], [-10.197, 3.04, 11.387], [-3.412, 4.831, 11.608], [-5.816, 1.839, 11.837], [-5.749, -0.646, 12.152], [-7.81, 3.502, 12.253], [-0.55, 5.007, 12.28], [-3.045, 2.079, 12.317], [-10.09, 0.579, 12.317], [-12.174, -2.443, 12.323], [-0.389, 2.495, 13.189], [-12.14, 2.031, 13.256], [-9.734, -1.93, 13.292], [-2.694, -0.293, 13.349], [-5.112, 3.832, 13.383], [-7.599, 0.881, 13.388], [-0.131, 0.05, 14.067], [-2.438, 4.068, 14.101], [-4.855, 1.195, 14.13], [-9.507, 2.45, 14.14], [-11.831, -0.507, 14.127], [-7.167, -1.654, 14.188], [-13.957, 1.032, 14.938], [-6.967, 2.82, 14.981], [-2.274, 1.618, 14.958], [-9.304, -0.05, 14.986], [-4.589, 5.725, 14.984], [-11.622, 3.985, 14.98], [-1.995, 6.084, 15.801], [-13.74, -1.432, 15.768], [-4.355, 3.215, 15.808], [-9.07, 4.406, 15.828], [-6.71, 0.339, 15.844], [-11.41, 1.496, 15.785], [-6.446, 4.775, 16.687], [-4.098, 0.711, 16.702], [-8.788, 1.893, 16.671], [-13.468, 3.023, 16.642], [-11.145, -1.019, 16.676], [-1.766, 3.582, 16.662], [-3.833, 5.167, 17.547], [-1.499, 1.092, 17.541], [-6.179, 2.291, 17.554], [-10.886, 3.418, 17.538], [-8.534, -0.614, 17.556], [-13.234, 0.517, 17.522], [-8.277, 3.837, 18.394], [-5.925, -0.21, 18.43], [-10.642, 0.923, 18.394], [-1.27, 5.552, 18.416], [-12.971, -1.975, 18.382], [-3.592, 2.666, 18.415], [-5.678, 4.258, 19.276], [-3.336, 0.175, 19.286], [-8.03, 1.347, 19.252], [-12.742, 2.477, 19.236], [-10.374, -1.572, 19.239], [-1.018, 3.055, 19.272], [-10.116, 2.874, 20.102], [-7.769, -1.169, 20.122], [-12.472, -0.028, 20.11], [-3.095, 4.622, 20.14], [-0.752, 0.569, 20.132], [-5.438, 1.738, 20.101], [-7.498, 3.283, 20.996], [-5.172, -0.735, 21.044], [-9.841, 0.358, 20.967], [-0.508, 5.004, 21.006], [-12.19, -2.535, 20.957], [-2.84, 2.121, 21.041]]}, "structure_relaxed_in_r2scan": {"lattice_angstrom": [[0.0, 6.951, 0.0], [-14.047, -3.476, 0.0], [-0.929, 1.67, 36.59]], "species": ["V", "V", "V", "V", "V", "V", "Pt", "Pt", "Pt", "Pt", "Pt", "Pt", "V", "V", "V", "V", "V", "V", "Pt", "Pt", "Pt", "Pt", "Pt", "Pt", "Ge", "Ge", "Ge", "Ge", "Ge", "Ge", "Ge", "Ge", "Ge", "Ge", "Ge", "Ge", "Ge", "Ge", "Ge", "Ge", "Ge", "Ge", "Ge", "Ge", "Ge", "Ge", "Ge", "Ge", "Ge", "Ge", "Ge", "Ge", "Ge", "Ge", "Ge", "Ge", "Ge", "Ge", "Ge", "Ge", "Ge", "Ge", "Ge", "Ge", "Ge", "Ge", "Ge", "Ge", "Ge", "Ge", "Ge", "Ge", "Ge", "Ge", "Ge", "Ge", "Ge", "Ge", "Ge", "Ge", "Ge", "Ge", "Ge", "Ge", "Ge", "Ge", "Ge", "Ge", "Ge", "Ge", "Ge", "Ge", "Ge", "Ge", "Ge", "Ge", "Ge", "Ge", "Ge", "Ge", "Ge", "Ge", "Ge", "Ge", "Ge", "Ge", "Ge", "Ge", "Ge", "Ge", "Ge", "Ge", "Ge", "Ge", "Ge", "Ge", "Ge", "Ge", "Ge", "Ge", "Ge", "Ge", "Ge", "Pt", "Ge", "Pt", "Pt", "Pt", "Pt", "Pt", "Pt", "V", "V", "V", "V", "V", "V", "Pt", "Pt", "Pt", "Pt", "Pt", "Pt", "V", "V", "V", "V", "V", "V", "Pt", "Pt", "Pt", "Pt", "Pt", "Pt", "V", "V", "V", "V", "V", "V", "Pt", "Pt", "Pt", "Pt", "Pt", "Pt", "V", "V", "V", "V", "V", "V", "Pt", "Pt", "Pt", "Pt", "Pt", "Pt", "V", "V", "V", "V", "V", "V", "Pt", "Pt", "Pt", "Pt", "Pt", "Pt"], "cartesian_positions_angstrom": [[-3.967, 2.148, -14.86], [-6.422, -0.854, -14.806], [-11.063, 0.28, -14.806], [-8.704, 3.177, -14.794], [-13.425, -2.606, -14.734], [-1.731, 4.957, -14.618], [-8.523, 0.695, -13.997], [-13.174, 1.903, -13.961], [-4.01, -0.242, -13.946], [-10.824, -2.225, -13.997], [-6.2, 3.632, -13.923], [-1.505, 2.462, -13.868], [-12.73, -0.672, -13.179], [-10.555, 2.131, -13.093], [-8.286, -1.877, -13.008], [-6.044, 1.126, -12.996], [-1.498, -0.258, -12.961], [-3.324, 4.445, -12.795], [-3.697, 1.85, -12.208], [-5.815, -1.312, -12.188], [-8.087, 2.632, -12.19], [-10.233, -0.354, -12.177], [-0.606, 4.302, -12.029], [-12.396, 3.69, -12.062], [-0.405, 1.775, -11.664], [-5.763, 3.26, -11.24], [-7.831, 0.133, -11.232], [-10.011, 4.093, -11.209], [-12.127, 1.047, -11.19], [-3.694, -0.466, -11.138], [-2.491, 3.447, -10.692], [-0.268, 6.356, -10.693], [-12.032, 0.174, -8.755], [-10.018, 3.6, -8.732], [-8.005, 0.052, -8.721], [-5.996, 3.444, -8.716], [-4.002, -0.06, -8.685], [-14.055, 3.476, -8.379], [-2.05, 3.457, -8.351], [-7.995, 4.674, -7.859], [-10.006, 1.249, -7.859], [-12.003, -2.203, -7.858], [-5.998, 1.144, -7.836], [-4.081, 4.628, -7.74], [-2.069, 1.103, -7.736], [-14.023, 1.134, -7.719], [-8.027, 4.634, -5.325], [-4.013, 4.634, -5.325], [-6.02, 1.158, -5.325], [0.0, 4.634, -5.325], [-2.007, 1.158, -5.325], [-10.033, 1.158, -5.325], [-12.04, -2.317, -5.325], [-6.02, -1.158, -4.506], [-2.007, 5.793, -4.506], [-4.013, 2.317, -4.506], [-12.04, 2.317, -4.506], [0.0, 2.317, -4.506], [-8.027, 2.317, -4.506], [-10.033, -1.158, -4.506], [-6.02, -1.158, -2.048], [-2.007, 5.793, -2.048], [-4.013, 2.317, -2.048], [-12.04, 2.317, -2.048], [0.0, 2.317, -2.048], [-8.027, 2.317, -2.048], [-10.033, -1.158, -2.048], [-4.013, 0.0, -1.229], [0.0, 6.951, -1.229], [-2.007, 3.476, -1.229], [-10.033, 3.476, -1.229], [-12.04, 0.0, -1.229], [-6.02, 3.476, -1.229], [-8.027, 0.0, -1.229], [-4.013, 0.0, 1.229], [0.0, 6.951, 1.229], [-2.007, 3.476, 1.229], [-10.033, 3.476, 1.229], [-12.04, 0.0, 1.229], [-6.02, 3.476, 1.229], [-8.027, 0.0, 1.229], [-2.007, 1.158, 2.048], [-12.04, -2.317, 2.048], [0.0, 4.634, 2.048], [-8.027, 4.634, 2.048], [-10.033, 1.158, 2.048], [-4.013, 4.634, 2.048], [-6.02, 1.158, 2.048], [-2.007, 1.158, 4.506], [-12.04, -2.317, 4.506], [0.0, 4.634, 4.506], [-8.027, 4.634, 4.506], [-10.033, 1.158, 4.506], [-4.013, 4.634, 4.506], [-6.02, 1.158, 4.506], [0.0, 2.317, 5.325], [-10.033, -1.158, 5.325], [-12.04, 2.317, 5.325], [-6.02, -1.158, 5.325], [-8.027, 2.317, 5.325], [-2.007, 5.793, 5.325], [-4.013, 2.317, 5.325], [-3.988, 2.352, 7.747], [-1.972, 5.802, 7.757], [-13.967, -1.174, 7.737], [-6.064, -1.117, 7.756], [-12.017, 2.264, 7.833], [-8.085, 2.24, 7.904], [-10.076, -1.224, 7.892], [-3.992, 0.025, 8.466], [-1.928, 3.449, 8.447], [-6.021, 3.501, 8.474], [-14.031, -3.472, 8.575], [-12.08, -0.025, 8.789], [-8.061, -0.136, 8.804], [-10.069, 3.396, 8.821], [-5.76, 4.21, 10.794], [-1.584, 3.278, 10.824], [-3.646, 0.196, 10.851], [-13.917, -3.474, 11.042], [-8.188, -0.82, 11.294], [-12.383, -0.041, 11.356], [-10.188, 3.055, 11.366], [-3.404, 4.803, 11.576], [-5.79, 1.821, 11.851], [-5.696, -0.65, 12.162], [-7.741, 3.483, 12.264], [-0.625, 5.03, 12.28], [-3.118, 2.13, 12.315], [-10.085, 0.601, 12.312], [-12.177, -2.458, 12.324], [-0.387, 2.49, 13.143], [-12.14, 2.011, 13.208], [-9.695, -1.914, 13.213], [-2.76, -0.315, 13.352], [-5.077, 3.875, 13.41], [-7.617, 0.87, 13.361], [-0.135, 0.054, 14.054], [-2.419, 4.05, 14.123], [-4.862, 1.21, 14.153], [-9.512, 2.469, 14.129], [-11.822, -0.517, 14.115], [-7.168, -1.644, 14.175], [-13.933, 1.038, 14.882], [-6.972, 2.829, 14.98], [-2.259, 1.61, 14.905], [-9.293, -0.049, 14.951], [-4.577, 5.716, 14.941], [-11.639, 3.969, 14.957], [-2.006, 6.097, 15.796], [-13.76, -1.426, 15.752], [-4.359, 3.221, 15.815], [-9.082, 4.418, 15.815], [-6.722, 0.35, 15.839], [-11.421, 1.501, 15.77], [-6.452, 4.781, 16.642], [-4.096, 0.729, 16.715], [-8.798, 1.906, 16.637], [-13.487, 3.03, 16.626], [-11.18, -1.016, 16.659], [-1.759, 3.606, 16.651], [-3.835, 5.173, 17.544], [-1.522, 1.111, 17.528], [-6.187, 2.304, 17.548], [-10.904, 3.43, 17.519], [-8.544, -0.606, 17.542], [-13.244, 0.52, 17.507], [-8.303, 3.845, 18.377], [-5.936, -0.187, 18.423], [-10.652, 0.931, 18.377], [-1.27, 5.57, 18.384], [-12.987, -1.97, 18.361], [-3.612, 2.682, 18.418], [-5.697, 4.283, 19.262], [-3.361, 0.196, 19.279], [-8.044, 1.359, 19.237], [-12.758, 2.483, 19.224], [-10.393, -1.566, 19.228], [-1.04, 3.074, 19.262], [-10.123, 2.889, 20.094], [-7.794, -1.148, 20.113], [-12.491, -0.016, 20.11], [-3.12, 4.646, 20.133], [-0.77, 0.587, 20.131], [-5.46, 1.761, 20.093], [-7.539, 3.313, 20.972], [-5.203, -0.699, 21.046], [-9.864, 0.366, 20.95], [-0.525, 5.016, 20.993], [-12.216, -2.526, 20.941], [-2.874, 2.142, 21.033]]}}, {"contact_face": "(111)", "contact_strains_percent": [2.1, -3.0], "area_angstrom2": 97.6, "formula": "Ge97Pt50V42", "electron_barrier_eV": 0.67, "hole_barrier_eV": -0.01, "interface_energy_J_per_m2": 0.82, "k_mesh": [4, 2, 1], "largest_force_eV_per_angstrom": 0.07, "relaxation_settled": true, "thickest_mixed_layer_angstrom": 0.8, "contact_atoms": 92, "contact_atoms_over_3.6_angstrom_from_the_semiconductors": 52, "structure_from_the_learned_potential": {"lattice_angstrom": [[0.0, 6.951, 0.0], [-14.047, -3.476, 0.0], [3.726, -1.095, 36.061]], "species": ["V", "V", "V", "V", "V", "V", "Pt", "Pt", "Pt", "Pt", "Pt", "Pt", "V", "V", "V", "V", "V", "V", "Pt", "Pt", "Pt", "Pt", "Pt", "Pt", "Ge", "Pt", "Ge", "Ge", "Ge", "Ge", "Ge", "Pt", "Ge", "Ge", "Ge", "Ge", "Ge", "Ge", "Ge", "Ge", "Ge", "Ge", "Ge", "Ge", "Ge", "Ge", "Ge", "Ge", "Ge", "Ge", "Ge", "Ge", "Ge", "Ge", "Ge", "Ge", "Ge", "Ge", "Ge", "Ge", "Ge", "Ge", "Ge", "Ge", "Ge", "Ge", "Ge", "Ge", "Ge", "Ge", "Ge", "Ge", "Ge", "Ge", "Ge", "Ge", "Ge", "Ge", "Ge", "Ge", "Ge", "Ge", "Ge", "Ge", "Ge", "Ge", "Ge", "Ge", "Ge", "Ge", "Ge", "Ge", "Ge", "Ge", "Ge", "Ge", "Ge", "Ge", "Ge", "Ge", "Ge", "Ge", "Ge", "Ge", "Ge", "Ge", "Ge", "Ge", "Ge", "Ge", "Ge", "Ge", "Ge", "Ge", "Ge", "Ge", "Ge", "Ge", "Ge", "Ge", "Ge", "Ge", "Ge", "Pt", "Pt", "Pt", "Pt", "Pt", "Pt", "V", "V", "V", "V", "V", "V", "Pt", "Pt", "Pt", "Pt", "Pt", "Pt", "V", "V", "V", "V", "V", "V", "Pt", "Pt", "Pt", "Pt", "Pt", "Pt", "V", "V", "V", "V", "V", "V", "Pt", "Pt", "Pt", "Pt", "Pt", "Pt", "V", "V", "V", "V", "V", "V", "Pt", "Pt", "Pt", "Pt", "Pt", "Pt", "V", "V", "V", "V", "V", "V", "Pt", "Pt", "Pt", "Pt", "Pt", "Pt"], "cartesian_positions_angstrom": [[-0.989, 5.889, -15.068], [-10.323, 1.254, -15.012], [-3.307, 3.02, -15.084], [-5.646, 0.113, -15.058], [-7.979, 4.152, -14.994], [-12.675, -1.644, -14.989], [-1.214, 1.412, -14.256], [-5.835, 2.601, -14.209], [-3.543, 5.504, -14.218], [-10.52, 3.684, -14.152], [-8.195, -0.3, -14.14], [-12.939, 0.815, -14.143], [-3.771, 1.124, -13.528], [-1.492, 4.029, -13.447], [-13.17, 3.37, -13.42], [-10.821, -0.687, -13.361], [-6.208, 5.079, -13.336], [-8.429, 2.189, -13.264], [-1.686, 6.407, -12.454], [-11.091, 1.689, -12.373], [-4.004, 3.554, -12.4], [-6.284, 0.695, -12.382], [-8.704, 4.709, -12.34], [-13.83, -1.019, -12.236], [-4.298, -0.956, -11.762], [-11.532, -2.521, -11.637], [-6.428, 3.129, -11.418], [-8.173, -0.182, -11.163], [-1.944, 2.923, -11.05], [-13.936, -3.201, -10.977], [-11.983, -0.104, -10.964], [-3.821, 1.273, -10.929], [-9.654, 2.98, -10.886], [-6.056, 3.432, -8.836], [-3.991, 0.077, -8.752], [-8.031, -0.023, -8.653], [-2.001, 3.482, -8.643], [-0.019, 0.043, -8.548], [-12.03, 0.01, -8.534], [-9.982, 3.423, -8.508], [-4.052, 4.658, -7.914], [-6.013, 1.167, -7.833], [-7.967, 4.617, -7.801], [-0.015, 4.651, -7.793], [-12.025, -2.326, -7.776], [-2.04, 1.187, -7.744], [-10.006, 1.112, -7.739], [-8.027, 4.634, -5.325], [-4.013, 4.634, -5.325], [-6.02, 1.158, -5.325], [0.0, 4.634, -5.325], [-2.007, 1.158, -5.325], [-10.033, 1.158, -5.325], [-12.04, -2.317, -5.325], [-6.02, -1.158, -4.506], [-2.007, 5.793, -4.506], [-4.013, 2.317, -4.506], [-12.04, 2.317, -4.506], [0.0, 2.317, -4.506], [-8.027, 2.317, -4.506], [-10.033, -1.158, -4.506], [-6.02, -1.158, -2.048], [-2.007, 5.793, -2.048], [-4.013, 2.317, -2.048], [-12.04, 2.317, -2.048], [0.0, 2.317, -2.048], [-8.027, 2.317, -2.048], [-10.033, -1.158, -2.048], [-4.013, 0.0, -1.229], [0.0, 6.951, -1.229], [-2.007, 3.476, -1.229], [-10.033, 3.476, -1.229], [-12.04, 0.0, -1.229], [-6.02, 3.476, -1.229], [-8.027, 0.0, -1.229], [-4.013, 0.0, 1.229], [0.0, 6.951, 1.229], [-2.007, 3.476, 1.229], [-10.033, 3.476, 1.229], [-12.04, 0.0, 1.229], [-6.02, 3.476, 1.229], [-8.027, 0.0, 1.229], [-2.007, 1.158, 2.048], [-12.04, -2.317, 2.048], [0.0, 4.634, 2.048], [-8.027, 4.634, 2.048], [-10.033, 1.158, 2.048], [-4.013, 4.634, 2.048], [-6.02, 1.158, 2.048], [-2.007, 1.158, 4.506], [-12.04, -2.317, 4.506], [0.0, 4.634, 4.506], [-8.027, 4.634, 4.506], [-10.033, 1.158, 4.506], [-4.013, 4.634, 4.506], [-6.02, 1.158, 4.506], [0.0, 2.317, 5.325], [-10.033, -1.158, 5.325], [-12.04, 2.317, 5.325], [-6.02, -1.158, 5.325], [-8.027, 2.317, 5.325], [-2.007, 5.793, 5.325], [-4.013, 2.317, 5.325], [-12.094, 2.28, 7.715], [-10.078, -1.17, 7.748], [-0.05, 2.216, 7.768], [-8.009, 2.346, 7.824], [-1.971, 5.797, 7.832], [-5.963, -1.117, 7.822], [-3.995, 2.397, 7.85], [-10.105, 3.438, 8.464], [-12.124, -0.035, 8.49], [-8.062, -0.036, 8.543], [-3.951, 0.082, 8.745], [-1.939, 3.495, 8.766], [-13.998, 3.408, 8.812], [-6.037, 3.532, 8.817], [-12.83, 0.298, 10.835], [-10.533, 3.237, 10.861], [-8.194, -0.851, 10.873], [-1.262, 0.89, 10.923], [-5.882, 1.908, 10.967], [-3.546, 4.844, 10.975], [-3.77, 0.401, 11.259], [-1.416, 3.388, 11.261], [-6.103, 4.453, 11.327], [-13.217, 2.853, 11.338], [-10.847, -1.204, 11.588], [-8.594, 1.721, 11.615], [-8.67, 4.178, 12.505], [-6.427, 0.008, 12.539], [-11.06, 1.26, 12.502], [-13.382, -1.645, 12.506], [-4.058, 2.911, 12.567], [-1.708, 5.845, 12.552], [-13.758, 0.899, 13.254], [-2.066, 1.473, 13.277], [-4.404, 5.517, 13.3], [-6.686, 2.614, 13.329], [-11.418, 3.767, 13.297], [-9.037, -0.269, 13.356], [-13.96, 3.35, 14.136], [-6.918, 5.07, 14.185], [-4.584, 1.016, 14.175], [-2.251, 3.925, 14.151], [-11.617, -0.711, 14.165], [-9.255, 2.197, 14.201], [-9.515, -2.268, 15.001], [-4.832, 3.528, 15.01], [-7.165, 0.633, 15.026], [-2.506, -0.523, 14.98], [-11.862, 1.79, 14.975], [-0.157, 2.378, 14.957], [-5.097, -0.925, 15.898], [-0.416, 4.876, 15.833], [-2.76, 1.977, 15.876], [-12.121, -2.659, 15.838], [-7.435, 3.129, 15.897], [-9.775, 0.238, 15.871], [-7.691, -1.316, 16.755], [-3.02, 4.484, 16.731], [-5.352, 1.583, 16.755], [-0.677, 0.433, 16.704], [-10.033, 2.744, 16.733], [-12.378, -0.15, 16.71], [-3.264, 0.025, 17.61], [-12.631, 2.338, 17.557], [-0.929, 2.918, 17.577], [-10.281, -1.715, 17.588], [-5.601, 4.078, 17.618], [-7.941, 1.178, 17.617], [-5.849, -0.379, 18.48], [-1.178, 5.419, 18.42], [-3.515, 2.526, 18.46], [-12.872, -2.112, 18.411], [-8.19, 3.678, 18.477], [-10.529, 0.782, 18.441], [-1.424, 0.97, 19.305], [-10.787, 3.273, 19.299], [-13.137, 0.379, 19.282], [-8.448, -0.781, 19.342], [-3.764, 5.028, 19.346], [-6.107, 2.117, 19.349], [-4.03, 0.586, 20.22], [-13.385, 2.879, 20.11], [-1.696, 3.49, 20.176], [-11.045, -1.168, 20.156], [-6.358, 4.623, 20.23], [-8.703, 1.717, 20.201]]}, "structure_relaxed_in_r2scan": {"lattice_angstrom": [[0.0, 6.951, 0.0], [-14.047, -3.476, 0.0], [3.779, -1.137, 36.044]], "species": ["V", "V", "V", "V", "V", "V", "Pt", "Pt", "Pt", "Pt", "Pt", "Pt", "V", "V", "V", "V", "V", "V", "Pt", "Pt", "Pt", "Pt", "Pt", "Pt", "Ge", "Pt", "Ge", "Ge", "Ge", "Ge", "Ge", "Pt", "Ge", "Ge", "Ge", "Ge", "Ge", "Ge", "Ge", "Ge", "Ge", "Ge", "Ge", "Ge", "Ge", "Ge", "Ge", "Ge", "Ge", "Ge", "Ge", "Ge", "Ge", "Ge", "Ge", "Ge", "Ge", "Ge", "Ge", "Ge", "Ge", "Ge", "Ge", "Ge", "Ge", "Ge", "Ge", "Ge", "Ge", "Ge", "Ge", "Ge", "Ge", "Ge", "Ge", "Ge", "Ge", "Ge", "Ge", "Ge", "Ge", "Ge", "Ge", "Ge", "Ge", "Ge", "Ge", "Ge", "Ge", "Ge", "Ge", "Ge", "Ge", "Ge", "Ge", "Ge", "Ge", "Ge", "Ge", "Ge", "Ge", "Ge", "Ge", "Ge", "Ge", "Ge", "Ge", "Ge", "Ge", "Ge", "Ge", "Ge", "Ge", "Ge", "Ge", "Ge", "Ge", "Ge", "Ge", "Ge", "Ge", "Ge", "Ge", "Pt", "Pt", "Pt", "Pt", "Pt", "Pt", "V", "V", "V", "V", "V", "V", "Pt", "Pt", "Pt", "Pt", "Pt", "Pt", "V", "V", "V", "V", "V", "V", "Pt", "Pt", "Pt", "Pt", "Pt", "Pt", "V", "V", "V", "V", "V", "V", "Pt", "Pt", "Pt", "Pt", "Pt", "Pt", "V", "V", "V", "V", "V", "V", "Pt", "Pt", "Pt", "Pt", "Pt", "Pt", "V", "V", "V", "V", "V", "V", "Pt", "Pt", "Pt", "Pt", "Pt", "Pt"], "cartesian_positions_angstrom": [[-1.015, 5.903, -15.026], [-10.334, 1.279, -14.988], [-3.323, 3.027, -15.032], [-5.671, 0.124, -15.016], [-7.982, 4.166, -14.944], [-12.692, -1.622, -14.942], [-1.235, 1.427, -14.252], [-5.858, 2.618, -14.208], [-3.584, 5.519, -14.202], [-10.532, 3.707, -14.178], [-8.224, -0.29, -14.132], [-12.982, 0.847, -14.142], [-3.754, 1.144, -13.477], [-1.486, 4.051, -13.399], [-13.179, 3.403, -13.406], [-10.875, -0.663, -13.36], [-6.212, 5.102, -13.316], [-8.466, 2.206, -13.264], [-1.722, 6.428, -12.421], [-11.138, 1.748, -12.395], [-4.047, 3.565, -12.37], [-6.339, 0.724, -12.375], [-8.748, 4.705, -12.332], [-13.828, -1.018, -12.238], [-4.331, -0.936, -11.73], [-11.53, -2.481, -11.632], [-6.418, 3.116, -11.38], [-8.139, -0.237, -11.12], [-1.944, 2.914, -11.02], [-13.899, -3.259, -10.975], [-11.994, -0.05, -10.968], [-3.869, 1.305, -10.886], [-9.717, 2.987, -10.85], [-6.064, 3.448, -8.817], [-3.954, 0.068, -8.713], [-8.033, -0.028, -8.627], [-1.986, 3.495, -8.627], [0.003, 0.031, -8.549], [-12.022, 0.005, -8.54], [-9.974, 3.418, -8.474], [-4.045, 4.647, -7.91], [-6.008, 1.166, -7.85], [-7.969, 4.61, -7.785], [0.001, 4.642, -7.786], [-12.013, -2.332, -7.783], [-1.997, 1.192, -7.753], [-10.006, 1.105, -7.733], [-8.027, 4.634, -5.325], [-4.013, 4.634, -5.325], [-6.02, 1.158, -5.325], [0.0, 4.634, -5.325], [-2.007, 1.158, -5.325], [-10.033, 1.158, -5.325], [-12.04, -2.317, -5.325], [-6.02, -1.158, -4.506], [-2.007, 5.793, -4.506], [-4.013, 2.317, -4.506], [-12.04, 2.317, -4.506], [0.0, 2.317, -4.506], [-8.027, 2.317, -4.506], [-10.033, -1.158, -4.506], [-6.02, -1.158, -2.048], [-2.007, 5.793, -2.048], [-4.013, 2.317, -2.048], [-12.04, 2.317, -2.048], [0.0, 2.317, -2.048], [-8.027, 2.317, -2.048], [-10.033, -1.158, -2.048], [-4.013, 0.0, -1.229], [0.0, 6.951, -1.229], [-2.007, 3.476, -1.229], [-10.033, 3.476, -1.229], [-12.04, 0.0, -1.229], [-6.02, 3.476, -1.229], [-8.027, 0.0, -1.229], [-4.013, 0.0, 1.229], [0.0, 6.951, 1.229], [-2.007, 3.476, 1.229], [-10.033, 3.476, 1.229], [-12.04, 0.0, 1.229], [-6.02, 3.476, 1.229], [-8.027, 0.0, 1.229], [-2.007, 1.158, 2.048], [-12.04, -2.317, 2.048], [0.0, 4.634, 2.048], [-8.027, 4.634, 2.048], [-10.033, 1.158, 2.048], [-4.013, 4.634, 2.048], [-6.02, 1.158, 2.048], [-2.007, 1.158, 4.506], [-12.04, -2.317, 4.506], [0.0, 4.634, 4.506], [-8.027, 4.634, 4.506], [-10.033, 1.158, 4.506], [-4.013, 4.634, 4.506], [-6.02, 1.158, 4.506], [0.0, 2.317, 5.325], [-10.033, -1.158, 5.325], [-12.04, 2.317, 5.325], [-6.02, -1.158, 5.325], [-8.027, 2.317, 5.325], [-2.007, 5.793, 5.325], [-4.013, 2.317, 5.325], [-12.063, 2.274, 7.724], [-10.07, -1.173, 7.755], [-0.031, 2.212, 7.774], [-7.992, 2.339, 7.827], [-1.968, 5.792, 7.83], [-5.957, -1.099, 7.811], [-3.99, 2.394, 7.846], [-10.074, 3.44, 8.471], [-12.107, -0.043, 8.499], [-8.056, -0.037, 8.543], [-3.936, 0.077, 8.722], [-1.926, 3.479, 8.736], [-13.978, 3.388, 8.805], [-6.019, 3.553, 8.79], [-12.844, 0.314, 10.834], [-10.532, 3.226, 10.852], [-8.158, -0.865, 10.861], [-1.265, 0.913, 10.955], [-5.881, 1.912, 10.965], [-3.568, 4.867, 10.986], [-3.774, 0.418, 11.233], [-1.464, 3.415, 11.239], [-6.1, 4.442, 11.312], [-13.244, 2.858, 11.326], [-10.858, -1.221, 11.581], [-8.575, 1.677, 11.6], [-8.708, 4.175, 12.482], [-6.434, 0.026, 12.542], [-11.071, 1.281, 12.457], [-13.4, -1.623, 12.476], [-4.07, 2.91, 12.578], [-1.731, 5.851, 12.547], [-13.776, 0.905, 13.277], [-2.074, 1.48, 13.302], [-4.421, 5.524, 13.307], [-6.715, 2.628, 13.333], [-11.451, 3.771, 13.319], [-9.073, -0.27, 13.361], [-13.972, 3.355, 14.122], [-6.926, 5.081, 14.172], [-4.585, 1.026, 14.167], [-2.252, 3.934, 14.141], [-11.635, -0.7, 14.142], [-9.265, 2.215, 14.167], [-9.516, -2.277, 14.997], [-4.828, 3.521, 15.007], [-7.172, 0.627, 15.015], [-2.498, -0.534, 14.984], [-11.854, 1.778, 14.977], [-0.143, 2.369, 14.961], [-5.106, -0.934, 15.895], [-0.402, 4.877, 15.834], [-2.766, 1.966, 15.88], [-12.114, -2.666, 15.845], [-7.437, 3.124, 15.894], [-9.766, 0.233, 15.875], [-7.691, -1.319, 16.75], [-3.019, 4.48, 16.732], [-5.352, 1.581, 16.748], [-0.678, 0.431, 16.708], [-10.022, 2.732, 16.728], [-12.362, -0.165, 16.707], [-3.262, 0.015, 17.614], [-12.62, 2.328, 17.558], [-0.911, 2.914, 17.592], [-10.273, -1.728, 17.586], [-5.591, 4.074, 17.607], [-7.936, 1.169, 17.6], [-5.843, -0.383, 18.468], [-1.174, 5.415, 18.421], [-3.511, 2.516, 18.462], [-12.868, -2.122, 18.418], [-8.178, 3.667, 18.467], [-10.524, 0.776, 18.444], [-1.41, 0.969, 19.326], [-10.768, 3.264, 19.316], [-13.114, 0.382, 19.286], [-8.443, -0.795, 19.352], [-3.75, 5.017, 19.359], [-6.098, 2.1, 19.354], [-4.022, 0.57, 20.213], [-13.376, 2.862, 20.106], [-1.677, 3.477, 20.162], [-11.033, -1.183, 20.151], [-6.344, 4.616, 20.205], [-8.681, 1.704, 20.184]]}}, {"contact_face": "(001)", "contact_strains_percent": [1.8, -5.0], "area_angstrom2": 83.7, "formula": "Ge85Pt48V36", "electron_barrier_eV": 0.65, "hole_barrier_eV": 0.0, "interface_energy_J_per_m2": 0.7, "rough_electron_barriers_at_the_semiconductors_upper_and_lower_faces_from_the_field_in_its_middle_eV": [0.5, 0.8], "k_mesh": [4, 4, 1], "largest_force_eV_per_angstrom": 0.106, "relaxation_settled": true, "thickest_mixed_layer_angstrom": 1.8, "contact_atoms": 84, "contact_atoms_over_3.6_angstrom_from_the_semiconductors": 53, "structure_from_the_learned_potential": {"lattice_angstrom": [[-8.027, 0.0, 0.0], [2.007, -10.427, 0.0], [-2.677, 0.842, 37.54]], "species": ["V", "V", "V", "V", "V", "V", "V", "V", "V", "V", "V", "V", "Pt", "Pt", "Pt", "Pt", "Pt", "Pt", "Pt", "Pt", "Pt", "Pt", "Ge", "Ge", "Ge", "Ge", "Ge", "Ge", "Pt", "Pt", "Ge", "Ge", "Ge", "Ge", "Ge", "Ge", "Ge", "Ge", "Ge", "Ge", "Ge", "Ge", "Ge", "Ge", "Ge", "Ge", "Ge", "Ge", "Ge", "Ge", "Ge", "Ge", "Ge", "Ge", "Ge", "Ge", "Ge", "Ge", "Ge", "Ge", "Ge", "Ge", "Ge", "Ge", "Ge", "Ge", "Ge", "Ge", "Ge", "Ge", "Ge", "Ge", "Ge", "Ge", "Ge", "Ge", "Ge", "Ge", "Ge", "Ge", "Ge", "Ge", "Ge", "Ge", "Ge", "Ge", "Ge", "Ge", "Ge", "Ge", "Ge", "Ge", "Ge", "Ge", "Ge", "Ge", "Ge", "Ge", "Ge", "Ge", "Ge", "Ge", "Ge", "Ge", "Ge", "Ge", "Ge", "Ge", "Ge", "Pt", "Pt", "Pt", "Pt", "Pt", "Pt", "Pt", "Pt", "Pt", "Pt", "Pt", "Pt", "V", "V", "V", "V", "V", "V", "V", "V", "V", "V", "V", "V", "Pt", "Pt", "Pt", "Pt", "Pt", "Pt", "Pt", "Pt", "Pt", "Pt", "Pt", "Pt", "V", "V", "V", "V", "V", "V", "V", "V", "V", "V", "V", "V", "Pt", "Pt", "Pt", "Pt", "Pt", "Pt", "Pt", "Pt", "Pt", "Pt", "Pt", "Pt"], "cartesian_positions_angstrom": [[-5.136, -8.67, -14.857], [0.105, -8.669, -14.828], [-2.502, -8.672, -14.832], [0.342, -6.081, -14.804], [-4.925, -6.087, -14.807], [-7.366, -0.843, -14.79], [-4.676, -0.819, -14.796], [-2.026, -0.872, -14.776], [-4.8, -3.472, -14.764], [0.495, -3.462, -14.746], [-2.136, -3.49, -14.75], [-2.302, -6.085, -14.743], [-6.373, -7.403, -12.984], [1.294, -9.97, -12.904], [-6.214, -4.772, -12.873], [-3.962, -9.832, -12.91], [-6.064, -2.113, -12.874], [-3.377, -2.106, -12.854], [-1.114, -7.532, -12.829], [-3.525, -4.808, -12.744], [-0.697, -2.163, -12.698], [-0.84, -4.858, -12.693], [-3.728, -7.338, -12.697], [-1.286, -10.027, -12.624], [-7.336, -0.615, -11.064], [-2.054, -3.441, -11.054], [0.372, -6.382, -11.055], [-5.118, -3.523, -10.945], [-4.726, -0.795, -10.853], [-5.006, -6.254, -10.819], [-4.065, -6.971, -8.741], [-2.055, -10.431, -8.721], [-7.988, -0.014, -8.692], [-0.021, -6.89, -8.629], [-2.001, -3.482, -8.57], [-5.931, -3.498, -8.558], [-0.022, -9.276, -7.901], [-6.008, -5.824, -7.761], [0.041, -2.316, -7.811], [-4.006, -9.258, -7.796], [-2.077, -5.824, -7.806], [-3.974, -2.261, -7.742], [0.0, -2.317, -5.325], [0.0, -9.268, -5.325], [-4.013, -2.317, -5.325], [-4.013, -9.268, -5.325], [-6.02, -5.793, -5.325], [-2.007, -5.793, -5.325], [-6.02, -1.158, -4.506], [-6.02, -8.11, -4.506], [-2.007, -1.158, -4.506], [-2.007, -8.11, -4.506], [-4.013, -4.634, -4.506], [0.0, -4.634, -4.506], [-6.02, -1.158, -2.048], [-6.02, -8.11, -2.048], [-2.007, -1.158, -2.048], [-2.007, -8.11, -2.048], [-4.013, -4.634, -2.048], [0.0, -4.634, -2.048], [-4.013, 0.0, -1.229], [-4.013, -6.951, -1.229], [0.0, 0.0, -1.229], [0.0, -6.951, -1.229], [-2.007, -3.476, -1.229], [-6.02, -3.476, -1.229], [-4.013, 0.0, 1.229], [-4.013, -6.951, 1.229], [0.0, 0.0, 1.229], [0.0, -6.951, 1.229], [-2.007, -3.476, 1.229], [-6.02, -3.476, 1.229], [0.0, -9.268, 2.048], [-2.007, -5.793, 2.048], [-4.013, -9.268, 2.048], [-6.02, -5.793, 2.048], [0.0, -2.317, 2.048], [-4.013, -2.317, 2.048], [0.0, -9.268, 4.506], [-2.007, -5.793, 4.506], [-4.013, -9.268, 4.506], [-6.02, -5.793, 4.506], [0.0, -2.317, 4.506], [-4.013, -2.317, 4.506], [-6.02, -8.11, 5.325], [0.0, -4.634, 5.325], [-2.007, -8.11, 5.325], [-4.013, -4.634, 5.325], [-6.02, -1.158, 5.325], [-2.007, -1.158, 5.325], [-6.013, -1.169, 7.754], [-6.029, -8.093, 7.749], [-3.975, -4.624, 7.798], [-1.989, -1.154, 7.798], [-2.047, -8.101, 7.811], [0.014, -4.664, 7.884], [-5.978, -10.406, 8.592], [-4.036, -0.0, 8.602], [-5.96, -3.465, 8.622], [-4.064, -6.94, 8.683], [-0.012, -7.038, 8.707], [-1.987, -3.445, 8.73], [-5.348, -3.171, 10.997], [-4.876, -7.383, 11.032], [-7.591, -0.059, 11.044], [-2.394, -10.376, 11.052], [-2.352, -5.494, 11.074], [-2.023, -2.617, 11.116], [0.141, -7.705, 11.133], [-6.029, -1.346, 12.545], [-3.938, -9.113, 12.628], [-3.618, -3.911, 12.671], [-1.234, -9.105, 12.829], [-0.694, -1.343, 12.848], [-6.424, -6.51, 12.873], [1.414, -9.143, 12.892], [-3.368, -1.3, 12.892], [-1.065, -6.516, 12.983], [-0.909, -3.94, 12.989], [-3.733, -6.508, 13.016], [-6.297, -3.935, 13.073], [-2.69, -10.432, 14.782], [-5.279, -10.447, 14.784], [0.025, -10.442, 14.818], [-4.834, -2.572, 14.821], [-2.496, -7.851, 14.832], [-5.157, -7.877, 14.839], [-2.186, -2.625, 14.852], [-7.508, -2.572, 14.857], [-4.972, -5.216, 14.877], [-2.36, -5.185, 14.883], [0.212, -7.846, 14.891], [0.335, -5.272, 14.903], [-0.914, -3.916, 16.832], [-0.742, -1.314, 16.816], [1.456, -9.145, 16.816], [-6.414, -6.534, 16.831], [-6.266, -3.92, 16.826], [-6.09, -1.316, 16.818], [-3.898, -9.142, 16.813], [-3.741, -6.53, 16.832], [-3.593, -3.913, 16.836], [-3.419, -1.31, 16.81], [-1.225, -9.14, 16.807], [-1.071, -6.53, 16.83], [-7.517, -2.617, 18.807], [-5.331, -10.461, 18.796], [-5.161, -7.847, 18.784], [-5.003, -5.213, 18.793], [-4.837, -2.609, 18.806], [-2.65, -10.45, 18.801], [-2.484, -7.843, 18.792], [-2.327, -5.211, 18.8], [-2.16, -2.609, 18.812], [0.012, -10.448, 18.801], [0.178, -7.841, 18.786], [0.339, -5.212, 18.796], [-0.898, -3.923, 20.815], [-0.736, -1.319, 20.813], [1.436, -9.142, 20.737], [-6.422, -6.532, 20.732], [-6.248, -3.926, 20.785], [-6.087, -1.322, 20.798], [-3.916, -9.14, 20.756], [-3.753, -6.526, 20.746], [-3.578, -3.922, 20.798], [-3.416, -1.315, 20.809], [-1.24, -9.135, 20.785], [-1.081, -6.526, 20.762]]}, "structure_relaxed_in_r2scan": {"lattice_angstrom": [[-8.027, 0.0, 0.0], [2.007, -10.427, 0.0], [-2.678, 0.852, 37.457]], "species": ["V", "V", "V", "V", "V", "V", "V", "V", "V", "V", "V", "V", "Pt", "Pt", "Pt", "Pt", "Pt", "Pt", "Pt", "Pt", "Pt", "Pt", "Ge", "Ge", "Ge", "Ge", "Ge", "Ge", "Pt", "Pt", "Ge", "Ge", "Ge", "Ge", "Ge", "Ge", "Ge", "Ge", "Ge", "Ge", "Ge", "Ge", "Ge", "Ge", "Ge", "Ge", "Ge", "Ge", "Ge", "Ge", "Ge", "Ge", "Ge", "Ge", "Ge", "Ge", "Ge", "Ge", "Ge", "Ge", "Ge", "Ge", "Ge", "Ge", "Ge", "Ge", "Ge", "Ge", "Ge", "Ge", "Ge", "Ge", "Ge", "Ge", "Ge", "Ge", "Ge", "Ge", "Ge", "Ge", "Ge", "Ge", "Ge", "Ge", "Ge", "Ge", "Ge", "Ge", "Ge", "Ge", "Ge", "Ge", "Ge", "Ge", "Ge", "Ge", "Ge", "Ge", "Ge", "Ge", "Ge", "Ge", "Ge", "Ge", "Ge", "Ge", "Ge", "Ge", "Ge", "Pt", "Pt", "Pt", "Pt", "Pt", "Pt", "Pt", "Pt", "Pt", "Pt", "Pt", "Pt", "V", "V", "V", "V", "V", "V", "V", "V", "V", "V", "V", "V", "Pt", "Pt", "Pt", "Pt", "Pt", "Pt", "Pt", "Pt", "Pt", "Pt", "Pt", "Pt", "V", "V", "V", "V", "V", "V", "V", "V", "V", "V", "V", "V", "Pt", "Pt", "Pt", "Pt", "Pt", "Pt", "Pt", "Pt", "Pt", "Pt", "Pt", "Pt"], "cartesian_positions_angstrom": [[-5.157, -8.666, -14.806], [0.12, -8.674, -14.801], [-2.512, -8.669, -14.805], [0.341, -6.099, -14.784], [-4.927, -6.094, -14.779], [-7.373, -0.834, -14.762], [-4.665, -0.823, -14.775], [-2.008, -0.884, -14.735], [-4.77, -3.473, -14.725], [0.486, -3.472, -14.728], [-2.137, -3.503, -14.72], [-2.298, -6.089, -14.71], [-6.396, -7.395, -12.973], [1.329, -9.973, -12.913], [-6.217, -4.767, -12.927], [-3.934, -9.843, -12.878], [-6.054, -2.106, -12.913], [-3.369, -2.097, -12.859], [-1.12, -7.526, -12.799], [-3.538, -4.79, -12.764], [-0.681, -2.178, -12.73], [-0.843, -4.869, -12.749], [-3.725, -7.363, -12.619], [-1.276, -10.008, -12.575], [-7.373, -0.588, -11.028], [-2.005, -3.462, -11.054], [0.332, -6.393, -11.017], [-5.177, -3.566, -10.943], [-4.772, -0.84, -10.818], [-5.042, -6.268, -10.8], [-4.057, -6.96, -8.713], [-2.059, -10.418, -8.699], [-7.991, -0.026, -8.659], [-0.003, -6.885, -8.602], [-2.014, -3.474, -8.572], [-5.943, -3.472, -8.54], [-0.013, -9.274, -7.906], [-6.004, -5.796, -7.762], [0.024, -2.319, -7.803], [-4.016, -9.249, -7.802], [-2.064, -5.809, -7.815], [-3.977, -2.255, -7.75], [0.0, -2.317, -5.325], [0.0, -9.268, -5.325], [-4.013, -2.317, -5.325], [-4.013, -9.268, -5.325], [-6.02, -5.793, -5.325], [-2.007, -5.793, -5.325], [-6.02, -1.158, -4.506], [-6.02, -8.11, -4.506], [-2.007, -1.158, -4.506], [-2.007, -8.11, -4.506], [-4.013, -4.634, -4.506], [0.0, -4.634, -4.506], [-6.02, -1.158, -2.048], [-6.02, -8.11, -2.048], [-2.007, -1.158, -2.048], [-2.007, -8.11, -2.048], [-4.013, -4.634, -2.048], [0.0, -4.634, -2.048], [-4.013, 0.0, -1.229], [-4.013, -6.951, -1.229], [0.0, 0.0, -1.229], [0.0, -6.951, -1.229], [-2.007, -3.476, -1.229], [-6.02, -3.476, -1.229], [-4.013, 0.0, 1.229], [-4.013, -6.951, 1.229], [0.0, 0.0, 1.229], [0.0, -6.951, 1.229], [-2.007, -3.476, 1.229], [-6.02, -3.476, 1.229], [0.0, -9.268, 2.048], [-2.007, -5.793, 2.048], [-4.013, -9.268, 2.048], [-6.02, -5.793, 2.048], [0.0, -2.317, 2.048], [-4.013, -2.317, 2.048], [0.0, -9.268, 4.506], [-2.007, -5.793, 4.506], [-4.013, -9.268, 4.506], [-6.02, -5.793, 4.506], [0.0, -2.317, 4.506], [-4.013, -2.317, 4.506], [-6.02, -8.11, 5.325], [0.0, -4.634, 5.325], [-2.007, -8.11, 5.325], [-4.013, -4.634, 5.325], [-6.02, -1.158, 5.325], [-2.007, -1.158, 5.325], [-6.014, -1.162, 7.753], [-6.049, -8.104, 7.752], [-3.965, -4.617, 7.794], [-1.998, -1.136, 7.79], [-2.042, -8.101, 7.81], [0.011, -4.654, 7.887], [-5.982, -10.417, 8.595], [-4.043, 0.005, 8.607], [-5.956, -3.465, 8.58], [-4.073, -6.938, 8.621], [-0.021, -7.02, 8.712], [-1.984, -3.418, 8.701], [-5.437, -3.207, 10.984], [-4.762, -7.292, 11.019], [-7.648, -0.048, 11.061], [-2.365, -10.39, 11.07], [-2.299, -5.469, 11.128], [-2.031, -2.629, 11.112], [0.119, -7.693, 11.156], [-6.045, -1.333, 12.51], [-3.954, -9.11, 12.595], [-3.649, -3.912, 12.671], [-1.243, -9.116, 12.885], [-0.722, -1.347, 12.903], [-6.404, -6.533, 12.877], [1.42, -9.146, 12.964], [-3.397, -1.316, 12.966], [-1.057, -6.528, 13.034], [-0.939, -3.941, 13.004], [-3.731, -6.515, 13.085], [-6.304, -3.922, 13.094], [-2.705, -10.427, 14.778], [-5.275, -10.459, 14.777], [0.023, -10.444, 14.814], [-4.845, -2.56, 14.82], [-2.489, -7.866, 14.834], [-5.169, -7.89, 14.842], [-2.183, -2.624, 14.851], [-7.522, -2.58, 14.84], [-5.003, -5.216, 14.858], [-2.357, -5.175, 14.879], [0.218, -7.857, 14.889], [0.345, -5.258, 14.861], [-0.916, -3.916, 16.819], [-0.745, -1.313, 16.807], [1.454, -9.148, 16.802], [-6.418, -6.534, 16.811], [-6.271, -3.916, 16.811], [-6.092, -1.312, 16.804], [-3.903, -9.138, 16.812], [-3.744, -6.527, 16.815], [-3.596, -3.91, 16.813], [-3.423, -1.307, 16.8], [-1.228, -9.142, 16.804], [-1.075, -6.529, 16.805], [-7.509, -2.617, 18.789], [-5.338, -10.456, 18.775], [-5.166, -7.841, 18.751], [-5.009, -5.212, 18.765], [-4.847, -2.609, 18.773], [-2.653, -10.447, 18.774], [-2.487, -7.837, 18.762], [-2.333, -5.215, 18.769], [-2.163, -2.609, 18.77], [0.015, -10.443, 18.78], [0.182, -7.838, 18.757], [0.338, -5.212, 18.763], [-0.896, -3.919, 20.756], [-0.74, -1.316, 20.773], [1.43, -9.139, 20.708], [-6.421, -6.528, 20.678], [-6.244, -3.922, 20.754], [-6.087, -1.318, 20.762], [-3.922, -9.133, 20.706], [-3.752, -6.521, 20.712], [-3.576, -3.916, 20.734], [-3.417, -1.311, 20.749], [-1.247, -9.132, 20.742], [-1.076, -6.523, 20.703]]}}], "notes_on_the_results": {"notes": ["at hole barriers under 0.02 eV the Fermi level is inside r²SCAN's own valence band, whose holes may hold the barrier up", "in 1 of its 4 cells the two crystals have mixed, so the interface isn't abrupt: the barrier there is that of the mixed layer found, and not of the contact's own crystal and face, and the interface energy includes the heat of that reaction, as far as this thin cell and short search let it go", "the search could add or remove atoms at the chemical potentials given, as if from a reservoir, and the interface energy includes what that gained; had the two crystals been their only source, with pure elements left over, the same cells would give 1.25 J/m², or less if those elements reacted in turn"]}, "run_times": ["structure search with the learned potential PET-MAD, 8 runs (162 to 219 atoms): 801 to 1,181 s each on 16 vCPUs (AMD EPYC, Intel Xeon).", "r²SCAN relaxation in our DFT code, 3 runs (189 to 219 atoms): 182 to 335 s each on 60 vCPUs (AMD EPYC, Intel Xeon).", "r²SCAN single point in our DFT code (219 atoms): 605 s on 60 vCPUs (AMD EPYC).", "r²SCAN single point in our DFT code, 3 runs (169 to 191 atoms): 144 to 172 s each on 60 vCPUs (AMD EPYC, Intel Xeon).", "r²SCAN relaxation in our DFT code (169 atoms): 236 s on 16 vCPUs (AMD EPYC)."]}